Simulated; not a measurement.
{"formula": "GaPO4", "space_group": "C222_1", "property": "effective masses", "method": {"name": "r²SCAN without spin–orbit coupling or phonons, as the bare bands' conductivity masses, averaged over each edge's carriers at 300 K", "program": "The DFT code and BoltzTraP2 26.3.1", "known_error": "We have no test on bands as narrow as its holes', whose masses depend strongly on the functional, and whose real carriers often hop as small polarons, while in our tests the electrons' masses of 12 semiconductors were 8% off HSE06's."}, "notes": ["A carrier's mass is the harmonic mean over directions.", "The distance to the next band is the least at one k-point, among the states within 0.1 eV of the edge.", "The remaining notes are on the crystal's structure and ground state.", "A real form can lie above another if it is made at high pressure or temperature. DFT can also misrank two forms, as r²SCAN puts rutile above anatase, and hcp Co above bcc.", "The gap in r²SCAN is typically 20 to 30% too narrow, by our tests."], "caution": "The crystal's structure or ground state is in some doubt; see the notes after the results.", "structure": {"cell": {"a": 6.963, "b": 6.986, "c": 6.887}, "sites": [["Ga", "4a", 0.1842, 0, 0], ["P", "4b", 0, 0.3198, 0.25], ["O", "8c", 0.0272, 0.1984, 0.0664], ["O", "8c", 0.1773, 0.4463, 0.2827]], "relaxed_in": "r²SCAN", "starting_structure": "a measured one from the Crystallography Open Database"}, "values": {"electron_mass_mₑ": 0.53, "electron_masses_by_direction_mₑ": {"along b": 0.53, "along a": 0.53, "along c": 0.54}, "electron_density_of_states_mass_mₑ": 0.53, "effective_density_of_conduction_states_at_300_K_per_cm3": 9.6e+18, "conduction_bottom_at": "Γ", "distance_to_the_next_conduction_band_eV": 2.45, "hole_mass_mₑ": 6.1, "hole_masses_by_direction_mₑ": {"along a": 4.4, "along c": 5.2, "along b": 14}, "hole_density_of_states_mass_mₑ": 7.0, "effective_density_of_valence_states_at_300_K_per_cm3": 4.7e+20, "valence_top_at": "Γ", "distance_to_the_next_valence_band_eV": 0.0}, "ground_state": {"method": "r²SCAN", "program": "dft", "energy_above_hull_meV_per_atom": 8, "magnetic_order": "none"}, "notes_on_the_results": {"notes": ["The remaining notes are on the crystal's structure and ground state.", "The crystal lies 8 meV per atom above another structure of this formula, a measured one (COD 1518035) in space group P3_121."]}, "run_times": {"this_property": ["r²SCAN single point with band energies (12 atoms, 72 k-points, bands at 62 k-points): 17 s on 4 vCPUs (AMD EPYC).", "r²SCAN single point with band energies, 4 runs (12 atoms, 72 k-points): from 11 s (bands at 158 k-points) to 15 s (bands at 320 k-points) on 16 vCPUs (AMD EPYC), summing to 51 s.", "BoltzTraP2, band interpolation and Boltzmann transport (12 atoms, 5 bands, 469 irreducible k-points): 11 s on 4 vCPUs (AMD EPYC).", "Together these used 15 vCPU-minutes."]}}